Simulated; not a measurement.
{"formula": "Au2Al2SeS3", "space_group": "C2", "property": "spin–orbit splittings at the band edges", "method": {"name": "r²SCAN with spin–orbit coupling", "program": "dft", "known_error": "In our tests on 11 semiconductors with no atom heavier than tellurium, r²SCAN's split-off energies were typically 5% under the measured ones (in Carrier and Wei, arXiv:cond-mat/0403409), while its gaps are usually too narrow, and its spin splittings have had only one test against measurement (Sakano et al., arXiv:1205.3005)."}, "notes": ["The bands, and so the gap, were made self-consistent with spin–orbit coupling, with no atom moved.", "Coordinates of k are in the reciprocal axes of the conventional cell.", "The remaining notes are on the crystal's structure and ground state.", "The gap in r²SCAN is typically 20 to 30% too narrow, by our tests.", "With spin–orbit coupling a gap in r²SCAN is usually too narrow, so it needn't be nearer the real one than the gap without."], "caution": "The crystal's structure or ground state is in some doubt; see the notes after the results.", "structure": {"cell": {"a": 11.872, "b": 5.815, "c": 5.837, "beta": 119.7}, "sites": [["Au", "4c", 0.1319, 0, 0.7208], ["Al", "4c", 0.1319, 0.4959, 0.3624], ["Se", "2a", 0, 0.2568, 0], ["S", "2b", 0, 0.6758, 0.5], ["S", "4c", 0.2709, 0.2901, 0.7336]], "relaxed_in": "r²SCAN", "starting_structure": "a calculated one from the Open Quantum Materials Database"}, "values": {"r²SCAN_gap_without_the_coupling_eV": 2.24, "r²SCAN_gap_with_the_coupling_eV": 2.1, "valence_top_at": "near k = (0.96, 0, 0.02)", "conduction_bottom_at": "near k = (0.01, 0.07, 0)", "valence_spin_splitting_meV": 29, "valence_spin_splitting_coefficient_α_eV_Å": 0.57, "conduction_spin_splitting_meV": 72}, "ground_state": {"method": "r²SCAN", "program": "dft", "energy_above_hull_meV_per_atom": 116, "magnetic_order": "none"}, "notes_on_the_results": {"notes": ["Without the coupling, neither edge is a threefold level that lies clear of the other bands, so no split-off energy is given.", "Spins at the valence edge: the band's two branches lie 29 meV apart. The edge lies 0.026 Å⁻¹ from the zone-boundary point k = (1, 0, 0), where time reversal makes them meet, and 7.6 meV higher than the band there. Near that point they part by 2αk, with a linear coefficient α of 0.57 eV Å roughly along [2 0 −3] and next to nothing across it. The spins keep mostly to one axis, roughly along [2 0 3]. Their component along it makes up 99% of their squared length, with each direction of k weighted by its splitting squared. Rashba's pattern makes up 43% of the spins' squared length, with the same weights.", "Spins at the conduction edge: the band's two branches lie 72 meV apart. The edge lies 0.079 Å⁻¹ from Γ, where time reversal makes them meet, and 42 meV lower than the band there. The mean of the two branches is lower at the edge too, and without the coupling the edge already lies 0.08 Å⁻¹ from Γ. So it has been moved by something besides the splitting, and no linear coefficient describes it. Close to Γ the band's branches part by 2αk, with α of 0.76 eV Å along [0 1 0], 0.26 along [2 0 3], and next to nothing at right angles to both, which doesn't count as the edge's.", "The remaining notes are on the crystal's structure and ground state.", "The crystal's relaxation moved far from the starting structure."]}, "run_times": {"this_property": ["r²SCAN+SOC single point with band energies (8 atoms, 60 k-points, with a search for the band edges over many further k-points): 27 s on 16 vCPUs (Intel Xeon)."]}}